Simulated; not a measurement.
{"formula": "K2NaIrF6", "space_group": "I4/m", "property": "refractive index and optical absorption", "method": {"name": "r²SCAN by independent particles, moved to HSE06's gap, without excitons, local fields, phonons or spin–orbit coupling", "program": "dft", "known_error": "In our tests on 54 crystals with direct gaps over 1.2 eV, it missed the refractive index measured below the gap by 3% on average, while Abbe numbers were about a quarter too high, and absorption near the edge was often only half the measured."}, "notes": ["If p, d or f levels of Ir form a band edge, spin–orbit coupling mixes them, which can brighten a weak or forbidden transition, though not one that parity forbids, and can shrink the spread between polarisations.", "If this gap lies between the filled and the empty d levels of Ir, excitations within that shell can absorb light far below it.", "The onsets share the error of HSE06's gap. We have no test on such crystals, and in our tests on nine compounds of Pd, Pt or Ir without moments, none an oxide, fluoride or chloride, HSE06 missed the measured gap by 0.3 eV on average, either way.", "Coordinates of k are in the reciprocal axes of the conventional cell.", "The remaining notes are on the crystal's structure and ground state.", "In our tests on compounds of Rh, Ir, Pd, Pt or Au with oxygen or a halogen, the gap in r²SCAN was typically 30 to 50% narrower than HSE06's, which may itself be too wide.", "With spin–orbit coupling a gap in r²SCAN is usually too narrow, so it needn't be nearer the real one than the gap without."], "caution": "Some of these results are doubtful; see the notes after them.", "structure": {"cell": {"a": 5.887, "c": 8.456}, "sites": [["K", "4d", 0, 0.5, 0.25], ["Na", "2a", 0, 0, 0], ["Ir", "2b", 0, 0, 0.5], ["F", "4e", 0, 0, 0.2619], ["F", "8h", 0.2222, 0.3012, 0]], "relaxed_in": "r²SCAN", "starting_structure": "a calculated one from the Open Quantum Materials Database"}, "values": {"refractive_index_at_long_wavelengths": 1.51, "electronic_permittivity": 2.27, "refractive_index_at_589_nm": 1.52, "birefringence_at_long_wavelengths": 0.001, "birefringence_at_589_nm": 0.001, "abbe_number": 77, "onset_of_direct_absorption_at_1_per_μm_eV": 4.87, "onset_above_band_gap_eV": 0.24, "onset_of_direct_absorption_at_10_per_μm_eV": 8.92, "direct_absorption_at_589_nm_per_μm": 0, "efficiency_of_an_ideal_solar_cell_0.5_μm_thick_by_direct_absorption_percent": 0.0}, "ground_state": {"method": "r²SCAN", "program": "dft", "energy_above_hull_meV_per_atom": 0, "magnetic_order": "none"}, "notes_on_the_results": {"notes": ["Every transition is moved up by 1.65 eV, which makes the least direct gap 4.63 eV, as in HSE06. That is also its band gap, to within 0.02 eV.", "The transition across r²SCAN's least direct gap, at the zone-boundary point k = (0, 0, 1), is forbidden or nearly so: its Kane energy 2|p|²/m is under 0.01 eV. No transition at that point up to 3.0 eV higher has a mean Kane energy of 1 eV.", "Some polarisation reaches 1 per μm at 4.84 eV, and at 5.04 eV all of them do, a spread of 0.20 eV. By axis, it is first reached at 4.84 eV across c and 5.04 eV along c. In between, the strongest absorption falls back to 1.1 per μm, at 5.01 eV.", "Up to 12 eV, the mean ε₂, smoothed by 0.1 eV, has peaks of 3.1 at 9.3 eV, 5.7 at 10.3 eV and 1.0 at 11.5 eV.", "Spin–orbit coupling, which is left out, narrows the least direct gap by 0.30 eV, and may move the onsets by as much."]}, "run_times": {"this_property": ["HSE06 single point with band energies (10 atoms, 4×4×4 k-mesh, bands at 1 k-point): 14 s on 16 vCPUs (Intel Xeon).", "r²SCAN single point with independent-particle optics (10 atoms, 5×5×5 k-mesh, 80 bands, k·p interpolation between the k-points): 30 s on 4 vCPUs (Intel Xeon).", "r²SCAN single point with independent-particle optics (10 atoms, 5×5×5 k-mesh, 1 k-point for the optics, 22 empty bands): 12 s on 4 vCPUs (Intel Xeon).", "Together these used 6.5 vCPU-minutes."]}}